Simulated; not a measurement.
{"series": "Mg on Ta's site in different crystals", "what_changes": "the host, in order of its band gap", "about": "These values are gathered from the members' own records, and the series may have further members that aren't given here. A pair of members is compared in the methods that have both. The methods disagree on it if two put it in opposite orders, each by more than any stated margin, and it's otherwise too close to tell if one is within that margin. Signs are counted likewise. A percentage is null where the mean size is within the margin. Agreement between methods doesn't show that they're right.", "quantities": [{"quantity": "the donor level, at which it stops being positive, in eV below the conduction-band bottom", "methods_and_checks": ["Each member is one guest atom in a supercell at one k-point, corrected for the cell's size, and usually by a larger cell in r²SCAN, which in narrow gaps has four. With VASP its structures were searched for in PBEsol and relaxed in r²SCAN, with rVV10 where that is named. The hybrids HSE06 and DD-RSH-CAM, in our DFT code, start mainly from those and from each other's, and r²SCAN's levels are set against HSE06's band edges, so the three aren't independent. Spin–orbit coupling is left out. Where an element has several sites, members may be on different ones. A value that isn't settled is left out, and the members' own records have further doubts. On 104 measured levels r²SCAN was 14% of the gap off on average, which passed our mark. It missed on 3d metals on a site and in Ge. On 105 measured levels HSE06 was 13% of the gap off on average, which passed our mark. It missed on 3d metals on a site, on interstitials and in Ge. On 98 measured levels DD-RSH-CAM was 16% of the gap off on average, which passed our mark. It missed on 3d metals on a site, on interstitials, in Ge, on single acceptors, on interstitial hydrogen and on 3d metals. The tests of the method as it's run here weren't blind: the calculation, and our rules for which values count, were refined after results on those cases had been seen, though nothing was fitted to them. In earlier blind tests against measurement, all three passed our mark on hydrogen and missed it on single donors, and r²SCAN passed it on 3d metals and missed it on single acceptors. A level in the gap is never negative, so the tally of signs says nothing here."], "members": [{"member": "Ta3N5 (Cmcm)", "r²SCAN": 1.35, "HSE06": 1.18, "DD-RSH-CAM": 1.13}, {"member": "Ta2O5 (C2/c)", "r²SCAN": 3.47, "HSE06": 3.38, "DD-RSH-CAM": 3.81}, {"member": "LiTaO3 (R3c)", "r²SCAN": 4.23, "HSE06": 4.09, "DD-RSH-CAM": 4.47}], "agreement": {"margin": 0.05, "all methods": {"on_each_member's_sign": {"agree": 3, "disagree": 0}, "on_each_pair's_order": {"agree": 3, "disagree": 0}}, "HSE06 against r²SCAN": {"on_each_member's_sign": {"agree": 3, "disagree": 0}, "on_each_pair's_order": {"agree": 3, "disagree": 0}, "mean_difference": -0.133, "mean_absolute_difference_as_percent_of_the_mean_size": 4.4, "mean_absolute_difference_in_changes_between_members_as_percent_of_their_mean_size": 2.8}, "DD-RSH-CAM against r²SCAN": {"on_each_member's_sign": {"agree": 3, "disagree": 0}, "on_each_pair's_order": {"agree": 3, "disagree": 0}, "mean_difference": 0.12, "mean_absolute_difference_as_percent_of_the_mean_size": 8.8, "mean_absolute_difference_in_changes_between_members_as_percent_of_their_mean_size": 19.4}}}, {"quantity": "formation energy from the elements at 0 K, with the Fermi level in mid-gap, in eV", "methods_and_checks": ["The guest comes from its element at 0 K, and any atom that it replaces returns to its own, so no compound limits their chemical potentials. The Fermi level is in the middle of HSE06's gap, and each method has its own lowest charge there. The elements have r²SCAN's structures and magnetic orders in each method, but for weak moments and moves worth under 0.05 eV, and any change that r²SCAN found in a larger supercell is added in each. Unless it's noted otherwise, the r²SCAN and rev-vdW-DF2 values are VASP's, shifted by our DFT code's difference from it on single points in r²SCAN. The HSE06 value comes from the same code and supercells as its levels, with no dispersion forces. The rev-vdW-DF2 value comes from single points in VASP on r²SCAN's structures and spins, at each charge within 0.5 eV of the lowest in r²SCAN. HSE06's and rev-vdW-DF2's formation energies haven't been checked against measurements."], "members": [{"member": "Ta3N5 (Cmcm)", "r²SCAN": 4.04, "rev-vdW-DF2": 3.57}, {"member": "Ta2O5 (C2/c)", "r²SCAN": 4.81, "rev-vdW-DF2": 4.45}, {"member": "LiTaO3 (R3c)", "note": "HSE06's value rests on elemental Ta, and a hybrid is poorly suited to a metal with partly filled d bands.", "r²SCAN": 4.9, "HSE06": 5.14, "rev-vdW-DF2": 4.54}], "agreement": {"margin": 0.1, "all methods": {"on_each_member's_sign": {"agree": 3, "disagree": 0}, "on_each_pair's_order": {"agree": 2, "disagree": 0, "too_close_to_tell": 1}}, "rev-vdW-DF2 against r²SCAN": {"on_each_member's_sign": {"agree": 3, "disagree": 0}, "on_each_pair's_order": {"agree": 2, "disagree": 0, "too_close_to_tell": 1}, "mean_difference": -0.397, "mean_absolute_difference_as_percent_of_the_mean_size": 8.7, "mean_absolute_difference_in_changes_between_members_as_percent_of_their_mean_size": 12.8}}}]}